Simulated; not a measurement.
{"material": "RuAl(110) on W-ended WC(0001) (tungsten carbide structure)", "family": "metal films on conducting carbides and nitrides", "design": {"metal": "RuAl(110)", "substrate": "WC(0001):W"}, "interface": "RuAl(110) on W-ended WC(0001) (tungsten carbide structure)", "metal_structure": "caesium chloride", "model": "A clean film on a clean face, at 0 K. It is strained to a common cell with at least six of its atoms to a layer, and never to a smaller one or a multiple of that, even where the two lattices match, so it usually meets the face at many different sites. The work of adhesion is the work to part them, or twice the metal's surface energy if that is less. The contact angle follows from it by the Young–Dupré equation.", "method": "r²SCAN+rVV10 with PAW at 450 eV, in the DFT code. The learned potential PET-MAD searched for the face's reconstruction and the film's placing, and DFT relaxed the lowest that it found, with the ceramic's lower half held and the film's outer layers rigid. There is no dipole correction. Each material's crystal and surface energy, and an insulator's band edges, were calculated once beforehand, and aren't among this design's timed runs.", "check_against_measurements": {"summary": "The work of adhesion was compared with published wetting, mostly read at second hand (Samsonov 1980, Xiao 1996, Nicholas 1998, Frage 2002, and others). Nearly all is of liquid drops, whose works were divided by 0.78, the median ratio of the liquids' measured tensions to the calculated surface energies. Only six pairs on these crystals were scored, too few for a verdict. Changes between Ag, Cu, Co and Ni on TiN were 0.89 J/m² off, against 1.68 for predicting none. The one change of substrate was 2.7 J/m² off, against a single doubtful angle for Co on ZrN, so the least change is supported only for a change of metal. On TiN and TiC, Ag, Cu, Co and Sn came out 0.5 to 1.2 J/m² too high. Pairs that reacted in the laboratory or were disputed were left out, though some are allowed here, such as Co on TiC. The angle was not scored, and the height is unchecked. Those six are all on the rock salt structure. Two that were found later, Cu on Mo₂C and Ag on Ti₂SnC, were missed by 0.1 and 0.2 J/m². The second was calculated to wet fully, so its value is just twice silver's surface energy. The other structures are unchecked, as are films of Sb, Bi and compounds.", "properties": {"work of adhesion": {"bar": "missed, with an error in a change of 1.30 J/m² where at most 0.45 was allowed, on 4 independent changes where 8 were needed", "least_change_taken_as_resolved": "1.5 J/m²"}}}, "warnings": ["The film is perfectly ordered, and none of its elements is let gather at a face. Its contact angle is only formal."], "work_of_adhesion_J_per_m2": 5.07, "work_to_part_J_per_m2": 5.07, "work_to_part_before_sides_relax_J_per_m2": 5.46, "work_to_part_by_PET_MAD_J_per_m2": 4.83, "contact_angle_degrees": 29, "metal_surface_energy_J_per_m2": 2.7, "ceramic_surface_energy_mean_of_both_faces_J_per_m2": 5.39, "first_layer_above_highest_ceramic_atom_angstrom": 2.31, "first_layer_to_nearest_ceramic_atom": {"Al–W": {"least_angstrom": 2.62, "mean_angstrom": 2.74}, "Al–C": {"least_angstrom": 3.81, "mean_angstrom": 4.01}, "Ru–W": {"least_angstrom": 2.44, "mean_angstrom": 2.55}, "Ru–C": {"least_angstrom": 3.6, "mean_angstrom": 3.7}}, "in_the_top_angstrom_of_a_cell_of_the_bare_face": "1 W", "area_angstrom2": 73.2, "film_principal_strains": [-0.0035, -0.0236], "angle_as_laid_between_film_shortest_in_plane_bond_and_face_shortest_repeat_degrees": 19.1, "k_mesh": [5, 2, 1], "crystals": ["RuAl is indexed in Pm-3m, with a = 2.977 Å, as DFT relaxed it. It started from the Crystallography Open Database's entry 1527371, which PET-MAD relaxed first."], "structure_relaxed_by_PET_MAD": {"cell_angstrom": [[4.36, 2.517, 0.0], [-7.267, 12.586, 0.0], [0.0, 0.0, 26.569]], "elements": ["W", "W", "W", "W", "W", "W", "W", "W", "W", "W", "C", "C", "C", "C", "C", "C", "C", "C", "C", "C", "W", "W", "W", "W", "W", "W", "W", "W", "W", "W", "C", "C", "C", "C", "C", "C", "C", "C", "C", "C", "W", "W", "W", "W", "W", "W", "W", "W", "W", "W", "C", "C", "C", "C", "C", "C", "C", "C", "C", "C", "Al", "Al", "Al", "Al", "Al", "Al", "Ru", "Ru", "Ru", "Ru", "Ru", "Ru", "Al", "Al", "Al", "Al", "Al", "Al", "Ru", "Ru", "Ru", "Ru", "Ru", "Ru", "Al", "Al", "Al", "Al", "Al", "Al", "Ru", "Ru", "Ru", "Ru", "Ru", "Ru", "Al", "Al", "Al", "Al", "Al", "Al", "Ru", "Ru", "Ru", "Ru", "Ru", "Ru"], "positions_angstrom": [[-5.798, 10.04, 12.336], [-4.417, 12.57, 12.312], [-4.313, 7.522, 12.313], [-2.902, 10.068, 12.312], [-2.781, 5.069, 12.285], [-1.437, 7.577, 12.372], [-1.466, 2.595, 12.309], [0.109, 5.011, 12.314], [-0.124, -0.014, 12.316], [1.392, 2.467, 12.307], [-1.46, 10.903, 10.908], [-4.382, 10.909, 10.909], [0.032, 8.394, 10.913], [-2.9, 8.4, 10.914], [1.476, 5.904, 10.872], [-1.4, 5.894, 10.904], [2.86, 3.37, 10.902], [0.015, 3.347, 10.885], [-2.927, 13.403, 10.929], [1.402, 0.809, 10.9], [-5.824, 10.066, 9.482], [-4.376, 12.578, 9.475], [-4.355, 7.555, 9.479], [-2.91, 10.071, 9.477], [-2.892, 5.047, 9.468], [-1.439, 7.559, 9.486], [-1.452, 2.519, 9.464], [0.013, 5.041, 9.466], [-0.018, -0.008, 9.472], [1.443, 2.511, 9.469], [-1.453, 10.908, 8.089], [-4.36, 10.908, 8.089], [0.0, 8.391, 8.089], [-2.907, 8.391, 8.089], [1.453, 5.874, 8.089], [-1.453, 5.874, 8.089], [2.907, 3.356, 8.089], [0.0, 3.356, 8.089], [-2.907, 13.425, 8.089], [1.453, 0.839, 8.089], [-1.456, 12.587, 6.59], [-4.363, 12.587, 6.59], [-0.003, 10.07, 6.59], [-2.91, 10.07, 6.59], [1.45, 7.553, 6.59], [-1.456, 7.553, 6.59], [2.904, 5.036, 6.59], [-0.003, 5.036, 6.59], [4.357, 2.518, 6.59], [1.45, 2.518, 6.59], [-1.46, 10.909, 5.5], [-4.367, 10.909, 5.5], [-0.007, 8.392, 5.5], [-2.913, 8.392, 5.5], [1.447, 5.874, 5.5], [-1.46, 5.874, 5.5], [2.9, 3.357, 5.5], [-0.007, 3.357, 5.5], [-2.913, 13.426, 5.5], [1.447, 0.84, 5.5], [1.482, 6.256, 14.728], [4.317, 5.119, 14.743], [3.248, 10.113, 14.965], [-1.979, 12.671, 14.907], [0.66, 11.373, 14.731], [-0.134, 16.517, 14.733], [3.561, 7.639, 14.602], [2.156, 3.83, 14.52], [1.021, 8.842, 14.545], [0.259, 13.864, 14.539], [-1.514, 10.137, 14.528], [-2.225, 15.192, 14.622], [2.417, 8.235, 16.872], [5.126, 6.967, 16.788], [-0.209, 9.488, 16.837], [-1.104, 14.536, 16.87], [1.515, 13.285, 16.832], [-3.789, 15.82, 16.8], [2.946, 5.722, 16.8], [-1.61, 17.073, 16.815], [0.272, 6.95, 16.845], [-0.653, 12.003, 16.853], [1.95, 10.775, 16.862], [-3.315, 13.304, 16.836], [1.627, 6.355, 18.964], [4.291, 5.096, 18.964], [3.322, 10.131, 18.964], [-2.006, 12.648, 18.964], [0.658, 11.389, 18.964], [-0.311, 16.424, 18.964], [3.807, 7.613, 18.964], [2.111, 3.837, 18.964], [1.142, 8.872, 18.964], [0.174, 13.906, 18.964], [-1.522, 10.131, 18.964], [-2.491, 15.165, 18.964], [2.475, 8.243, 21.069], [5.139, 6.984, 21.069], [-0.19, 9.501, 21.069], [-1.159, 14.536, 21.069], [1.506, 13.277, 21.069], [-3.823, 15.794, 21.069], [2.959, 5.725, 21.069], [-1.643, 17.053, 21.069], [0.295, 6.984, 21.069], [-0.674, 12.019, 21.069], [1.99, 10.76, 21.069], [-3.339, 13.277, 21.069]]}, "structure_relaxed_by_DFT": {"cell_angstrom": [[4.36, 2.517, 0.0], [-7.267, 12.586, 0.0], [0.0, 0.0, 26.569]], "elements": ["W", "W", "W", "W", "W", "W", "W", "W", "W", "W", "C", "C", "C", "C", "C", "C", "C", "C", "C", "C", "W", "W", "W", "W", "W", "W", "W", "W", "W", "W", "C", "C", "C", "C", "C", "C", "C", "C", "C", "C", "W", "W", "W", "W", "W", "W", "W", "W", "W", "W", "C", "C", "C", "C", "C", "C", "C", "C", "C", "C", "Al", "Al", "Al", "Al", "Al", "Al", "Ru", "Ru", "Ru", "Ru", "Ru", "Ru", "Al", "Al", "Al", "Al", "Al", "Al", "Ru", "Ru", "Ru", "Ru", "Ru", "Ru", "Al", "Al", "Al", "Al", "Al", "Al", "Ru", "Ru", "Ru", "Ru", "Ru", "Ru", "Al", "Al", "Al", "Al", "Al", "Al", "Ru", "Ru", "Ru", "Ru", "Ru", "Ru"], "positions_angstrom": [[-5.824, 10.049, 12.317], [-4.462, 12.554, 12.287], [-4.303, 7.524, 12.287], [-2.901, 10.078, 12.29], [-2.785, 5.042, 12.269], [-1.431, 7.584, 12.327], [-1.456, 2.584, 12.275], [0.105, 5.026, 12.289], [-0.132, -0.005, 12.294], [1.399, 2.48, 12.282], [-1.448, 10.9, 10.921], [-4.381, 10.902, 10.918], [0.046, 8.392, 10.921], [-2.887, 8.402, 10.919], [1.482, 5.904, 10.865], [-1.386, 5.89, 10.924], [2.854, 3.379, 10.903], [0.014, 3.366, 10.888], [-2.941, 13.404, 10.948], [1.383, 0.81, 10.9], [-5.826, 10.064, 9.478], [-4.377, 12.578, 9.468], [-4.351, 7.555, 9.467], [-2.908, 10.07, 9.467], [-2.892, 5.045, 9.457], [-1.436, 7.559, 9.475], [-1.452, 2.522, 9.454], [0.013, 5.044, 9.456], [-0.023, -0.009, 9.462], [1.442, 2.513, 9.458], [-1.453, 10.908, 8.089], [-4.36, 10.908, 8.089], [0.0, 8.391, 8.089], [-2.907, 8.391, 8.089], [1.453, 5.874, 8.089], [-1.453, 5.874, 8.089], [2.907, 3.356, 8.089], [0.0, 3.356, 8.089], [-2.907, 13.425, 8.089], [1.453, 0.839, 8.089], [-1.456, 12.587, 6.59], [-4.363, 12.587, 6.59], [-0.003, 10.07, 6.59], [-2.91, 10.07, 6.59], [1.45, 7.553, 6.59], [-1.456, 7.553, 6.59], [2.904, 5.036, 6.59], [-0.003, 5.036, 6.59], [4.357, 2.518, 6.59], [1.45, 2.518, 6.59], [-1.46, 10.909, 5.5], [-4.367, 10.909, 5.5], [-0.007, 8.392, 5.5], [-2.913, 8.392, 5.5], [1.447, 5.874, 5.5], [-1.46, 5.874, 5.5], [2.9, 3.357, 5.5], [-0.007, 3.357, 5.5], [-2.913, 13.426, 5.5], [1.447, 0.84, 5.5], [1.47, 6.185, 14.665], [4.349, 5.104, 14.712], [3.261, 10.088, 14.923], [-1.94, 12.646, 14.908], [0.699, 11.35, 14.682], [-0.086, 16.488, 14.683], [3.539, 7.597, 14.573], [2.22, 3.775, 14.46], [1.027, 8.814, 14.483], [0.282, 13.844, 14.485], [-1.492, 10.147, 14.493], [-2.185, 15.173, 14.575], [2.436, 8.23, 16.846], [5.152, 6.934, 16.762], [-0.187, 9.449, 16.798], [-1.087, 14.499, 16.841], [1.549, 13.278, 16.801], [-3.776, 15.797, 16.766], [2.962, 5.703, 16.74], [-1.592, 17.038, 16.759], [0.298, 6.917, 16.782], [-0.615, 11.98, 16.813], [1.965, 10.761, 16.811], [-3.304, 13.283, 16.791], [1.648, 6.333, 18.91], [4.313, 5.075, 18.91], [3.344, 10.109, 18.91], [-1.985, 12.626, 18.91], [0.679, 11.368, 18.91], [-0.29, 16.402, 18.91], [3.828, 7.592, 18.91], [2.133, 3.816, 18.91], [1.164, 8.85, 18.91], [0.195, 13.885, 18.91], [-1.5, 10.109, 18.91], [-2.469, 15.144, 18.91], [2.496, 8.221, 21.015], [5.161, 6.963, 21.015], [-0.168, 9.48, 21.015], [-1.137, 14.514, 21.015], [1.527, 13.256, 21.015], [-3.802, 15.773, 21.015], [2.981, 5.704, 21.015], [-1.622, 17.032, 21.015], [0.316, 6.962, 21.015], [-0.653, 11.997, 21.015], [2.012, 10.738, 21.015], [-3.317, 13.256, 21.015]]}, "run_times": ["search of a film's placings with PET-MAD (108 atoms): 53 s on 16 vCPUs (AMD EPYC).", "r²SCAN+rVV10 relaxation of a slab, 5 runs (48 to 108 atoms): 47 to 394 s each on 16 vCPUs (AMD EPYC, Intel Xeon)."]}